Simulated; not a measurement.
{"formula": "YSc6Zr", "space_group": "P-6m2", "property": "surface energy and work function", "of": {"face": "(1 0 -1 0)", "terminations": ["ScZr, with 2 Sc at 0.93 Å beneath it as cut", "YSc, with 2 Sc at 0.99 Å beneath it as cut"]}, "method": {"name": "r²SCAN on a slab", "program": "dft", "known_error": "In our r²SCAN tests on four faces of Fe and Ni, work functions were 0.25 to 1.0 eV too low, and Fe's mean surface energy matched measurement; other magnets' are untested."}, "notes": ["The slab was started in the crystal's magnetic order, and no other was tried at the face.", "The surface stress is rough: in our test on one face of a metal, it went from 0.8 to 1.9 N/m with the mesh and the thickness.", "The moments are sizes, for each element's outermost atoms, however deep those lie. Each is within a sphere whose radius is about 0.4 of its atom's shortest bond, so a change in that bond at the face changes the value by that alone.", "The slab's two sides differ, so its energy and stress are their means, and any pair of numbers is in the order of the terminations.", "The slab is bare and stoichiometric. A learned potential (PET-OMat) chose its cut and starting positions, from which r²SCAN relaxed it, with its middle held. A reconstruction may have been missed, and no other thickness was tried.", "The remaining notes are on the crystal's structure and ground state.", "r²SCAN can give a metal moments that are too large, or that the real one lacks, and can choose the wrong order."], "structure": {"cell": {"a": 6.666, "c": 5.319}, "sites": [["Y", "1a", 0, 0, 0], ["Sc", "3j", 0.4988, 0.5012, 0], ["Sc", "3k", 0.8296, 0.1704, 0.5], ["Zr", "1d", "1/3", "2/3", 0.5]], "relaxed_in": "r²SCAN", "starting_structure": "a calculated one from the Alexandria database", "slab": {"atoms": 16, "thickness_A": 11.5, "surface_cell": {"a": 5.32, "b": 6.67, "gamma": 90.0}}}, "values": {"mean_surface_energy_J_per_m2": 1.33, "work_function_eV": [3.53, 3.32], "mean_tensile_surface_stress_averaged_over_directions_N_per_m": 0.8, "outer_atoms_move_out_from_slab_middle_A": [{"Zr": -0.21, "Sc": -0.07}, {"Y": 0.09, "Sc": -0.2}], "moment_within_spheres_of_topmost_atoms_μB": [{"Zr": 0.66, "Sc": 0.04}, {"Zr": 0.43, "Sc": 0.33}], "their_moment_within_spheres_in_the_crystal_μB": [{"Zr": 0.59, "Sc": 0.32}, {"Zr": 0.59, "Sc": 0.34}]}, "ground_state": {"method": "r²SCAN", "program": "dft", "energy_above_hull_meV_per_atom": 41, "magnetic_order": "ferromagnetic"}, "notes_on_the_results": {"notes": ["The cut breaks 11.3 Sc–Sc (3.31 to 3.41 Å), 11.3 Sc–Zr (3.27 to 3.33 Å) and 11.3 Y–Sc (3.31 to 3.33 Å) bonds per nm², for the two new faces together.", "Another cut of this face gives 1.29 J/m², as the mean of its two sides."]}, "run_times": {"this_property": ["The learned potential PET-OMat, first guess at the structure, which DFT may not use (8 atoms): 10 s on 4 vCPUs (AMD EPYC).", "The learned potential PET-OMat, screening and relaxations of candidate slabs, 3 runs (at most 96 atoms): from 37 s (1 face) to 2.1 min (12 faces) on 16 vCPUs, summing to 3.4 min.", "r²SCAN relaxation in a fixed cell, 5 runs (spin-polarised, cell with vacuum): from 85 s (16 atoms, 36 k-points, 6 steps) to 10 min (24 atoms, 36 k-points, 6 steps) on 16 vCPUs, summing to 26 min.", "r²SCAN single point, 8 runs (spin-polarised): from 24 s (8 atoms, 1,053 k-points) to 14 min (24 atoms, 81 k-points, cell with vacuum) on 16 vCPUs (Intel Xeon), summing to 37 min.", "Together these used 18 vCPU-hours.", "These runs were for 5 cuts of its faces together."]}}